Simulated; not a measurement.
{"material": "amorphous Si₀.₇B₀.₃O₀.₄₁N₀.₉₆ on 4H-SiC", "family": "amorphous insulators on GaN and silicon carbide", "design": {"channel": "4H-SiC", "host": "Si", "guest": "B", "share": 0.3, "nitrogen": 0.7}, "what": "one periodic stack of amorphous Si₀.₇B₀.₃O₀.₄₁N₀.₉₆ and 4H-SiC(0001), with two interfaces", "formula": "B16C120H24N58O25Si158", "method": "Quenched from the melt with the learned potential PET-MAD, and partly relaxed in r²SCAN with the channel's inner planes held. The barriers use this stack's line-up, HSE06 edges for the channel, and dielectric-dependent PBE0 edges for the vibrating glass. The channel is two mirrored halves, whose backs are capped with hydrogen and face each other across a gap.", "check_against_measurements": {"summary": "Barriers for holes were compared with 18 photoemission values from three groups, mostly of simple oxides on GaN. A change of insulator within one group's values was 0.63 eV off, against 1.03 eV for predicting no change, but among the metal oxides alone it was hardly better than predicting no change. Barriers for electrons failed the same check (1.6 eV off, no better than no change), and oxynitrides, the interface's own dipole and the other properties are unchecked.", "properties": {"barrier for holes": {"bar": "missed, with an error in a change of 0.63 eV, where 0.5 was allowed and predicting no change gives 1.03", "least_change_taken_as_resolved": "0.65 eV"}}, "failed": {"barrier for electrons": "an error in a change of 1.63 eV, against a bar of 0.50 and 1.60 for predicting no change"}}, "known_limit": "Against 12 measured cases on GaN and SiC, ten of this method's conduction edges were within about 0.8 eV, as often high as low. MgO's was about 3 eV too low, and that of an oxide of Al and Ti 1.5 eV too high. So a change in the barrier for electrons between insulators was no better than predicting none.", "caveats": ["By our own rule, a cell is partly crystallised if its cations' strongest Bragg peak is over half a perfect crystal's. Glassy ones have 0.15 to 0.4 of it, and some lie between.", "The hybrid's gaps of these glasses can miss those of real films by about 2 eV either way. Silica's is 9.9 eV against a measured 8.9 (Afanas'ev and Stesmans, 2000), and MgO's barriers on GaN are 2.3 eV for holes and 0.1 for electrons, against a measured 1.2 and 2.8 (Supardan and colleagues, 2019)."], "quench_ps": 13.8, "partly_crystallised": false, "strongest_bragg_peak_of_the_cations": 0.127, "barriers_ev": {"electrons": 2.929, "holes": -0.163}, "r2scan_gap_at_one_k_point_ev": 0.122, "largest_force_left_ev_angstrom": 0.135, "structure_from_learned_potential": {"lattice_angstrom": [[9.228, 5.328, 0.0], [-9.228, 5.328, 0.0], [0.0, 0.0, 46.296]], "sites_fractional": [["Si", 0.9887, 0.4954, 0.5927], ["Si", 0.1519, 0.8285, 0.5961], ["Si", 0.0078, 0.0135, 0.59], ["Si", 0.16, 0.3444, 0.5931], ["Si", 0.3372, 0.6829, 0.5933], ["Si", 0.3333, 0.1814, 0.5927], ["Si", 0.5017, 0.5096, 0.5898], ["Si", 0.672, 0.8429, 0.5922], ["Si", 0.5001, 0.0079, 0.5929], ["Si", 0.6583, 0.3314, 0.5906], ["Si", 0.8284, 0.6768, 0.5914], ["Si", 0.8309, 0.1685, 0.5893], ["C", 0.1614, 0.668, 0.5811], ["C", 0.3265, 0.0028, 0.5822], ["C", 0.1696, 0.1819, 0.5778], ["C", 0.3315, 0.5102, 0.5804], ["C", 0.5032, 0.8431, 0.5788], ["C", 0.4982, 0.34, 0.5767], ["C", 0.6649, 0.6753, 0.5773], ["C", 0.8361, 0.0051, 0.5772], ["C", 0.6641, 0.1696, 0.5775], ["C", 0.8274, 0.5049, 0.5799], ["C", 0.999, 0.839, 0.5782], ["C", 0.9956, 0.3371, 0.5774], ["Si", 0.1657, 0.6673, 0.5386], ["Si", 0.3312, 0.9999, 0.539], ["Si", 0.1675, 0.1698, 0.5374], ["Si", 0.3325, 0.5017, 0.5381], ["Si", 0.5007, 0.8352, 0.5378], ["Si", 0.4994, 0.3339, 0.5368], ["Si", 0.6667, 0.6685, 0.537], ["Si", 0.8337, 0.0003, 0.5369], ["Si", 0.6657, 0.1666, 0.537], ["Si", 0.8324, 0.501, 0.538], ["Si", 0.0006, 0.8343, 0.5376], ["Si", 0.9997, 0.3338, 0.5371], ["C", 0.1667, 0.5, 0.5241], ["C", 0.3333, 0.8333, 0.5241], ["C", 0.1667, 1.0, 0.5241], ["C", 0.3333, 0.3333, 0.5241], ["C", 0.5, 0.6667, 0.5241], ["C", 0.5, 0.1667, 0.5241], ["C", 0.6667, 0.5, 0.5241], ["C", 0.8333, 0.8333, 0.5241], ["C", 0.6667, 1.0, 0.5241], ["C", 0.8333, 0.3333, 0.5241], ["C", 0.0, 0.6667, 0.5241], ["C", 0.0, 0.1667, 0.5241], ["Si", 0.1667, 0.5, 0.4832], ["Si", 0.3333, 0.8333, 0.4832], ["Si", 0.1667, 1.0, 0.4832], ["Si", 0.3333, 0.3333, 0.4832], ["Si", 0.5, 0.6667, 0.4832], ["Si", 0.5, 0.1667, 0.4832], ["Si", 0.6667, 0.5, 0.4832], ["Si", 0.8333, 0.8333, 0.4832], ["Si", 0.6667, 1.0, 0.4832], ["Si", 0.8333, 0.3333, 0.4832], ["Si", 0.0, 0.6667, 0.4832], ["Si", 0.0, 0.1667, 0.4832], ["C", 0.1667, 0.6667, 0.4695], ["C", 0.3333, 0.0, 0.4695], ["C", 0.1667, 0.1667, 0.4695], ["C", 0.3333, 0.5, 0.4695], ["C", 0.5, 0.8333, 0.4695], ["C", 0.5, 0.3333, 0.4695], ["C", 0.6667, 0.6667, 0.4695], ["C", 0.8333, 0.0, 0.4695], ["C", 0.6667, 0.1667, 0.4695], ["C", 0.8333, 0.5, 0.4695], ["C", 0.0, 0.8333, 0.4695], ["C", 0.0, 0.3333, 0.4695], ["Si", 0.1667, 0.6667, 0.4288], ["Si", 0.3333, 0.0, 0.4288], ["Si", 0.1667, 0.1667, 0.4288], ["Si", 0.3333, 0.5, 0.4288], ["Si", 0.5, 0.8333, 0.4288], ["Si", 0.5, 0.3333, 0.4288], ["Si", 0.6667, 0.6667, 0.4288], ["Si", 0.8333, 0.0, 0.4288], ["Si", 0.6667, 0.1667, 0.4288], ["Si", 0.8333, 0.5, 0.4288], ["Si", 0.0, 0.8333, 0.4288], ["Si", 0.0, 0.3333, 0.4288], ["C", 1.0, 0.5, 0.4153], ["C", 0.1667, 0.8333, 0.4153], ["C", 0.0, 0.0, 0.4153], ["C", 0.1667, 0.3333, 0.4153], ["C", 0.3333, 0.6667, 0.4153], ["C", 0.3333, 0.1667, 0.4153], ["C", 0.5, 0.5, 0.4153], ["C", 0.6667, 0.8333, 0.4153], ["C", 0.5, 1.0, 0.4153], ["C", 0.6667, 0.3333, 0.4153], ["C", 0.8333, 0.6667, 0.4153], ["C", 0.8333, 0.1667, 0.4153], ["Si", 1.0, 0.5, 0.3744], ["Si", 0.1667, 0.8333, 0.3744], ["Si", 0.0, 0.0, 0.3744], ["Si", 0.1667, 0.3333, 0.3744], ["Si", 0.3333, 0.6667, 0.3744], ["Si", 0.3333, 0.1667, 0.3744], ["Si", 0.5, 0.5, 0.3744], ["Si", 0.6667, 0.8333, 0.3744], ["Si", 0.5, 1.0, 0.3744], ["Si", 0.6667, 0.3333, 0.3744], ["Si", 0.8333, 0.6667, 0.3744], ["Si", 0.8333, 0.1667, 0.3744], ["C", 0.1667, 0.6667, 0.3608], ["C", 0.3333, 0.0, 0.3608], ["C", 0.1667, 0.1667, 0.3608], ["C", 0.3333, 0.5, 0.3608], ["C", 0.5, 0.8333, 0.3608], ["C", 0.5, 0.3333, 0.3608], ["C", 0.6667, 0.6667, 0.3608], ["C", 0.8333, 0.0, 0.3608], ["C", 0.6667, 0.1667, 0.3608], ["C", 0.8333, 0.5, 0.3608], ["C", 0.0, 0.8333, 0.3608], ["C", 0.0, 0.3333, 0.3608], ["H", 0.1667, 0.6667, 0.3377], ["H", 0.3333, 0.0, 0.3377], ["H", 0.1667, 0.1667, 0.3377], ["H", 0.3333, 0.5, 0.3377], ["H", 0.5, 0.8333, 0.3377], ["H", 0.5, 0.3333, 0.3377], ["H", 0.6667, 0.6667, 0.3377], ["H", 0.8333, 0.0, 0.3377], ["H", 0.6667, 0.1667, 0.3377], ["H", 0.8333, 0.5, 0.3377], ["H", 0.0, 0.8333, 0.3377], ["H", 0.0, 0.3333, 0.3377], ["Si", 0.0066, 0.4959, 0.9988], ["Si", 0.1636, 0.8375, 0.9998], ["Si", 0.9931, 0.9945, 0.0023], ["Si", 0.1727, 0.3318, 0.0], ["Si", 0.3313, 0.6652, 0.9984], ["Si", 0.3313, 0.1705, 0.0001], ["Si", 0.5013, 0.4996, 0.9995], ["Si", 0.669, 0.8288, 0.0003], ["Si", 0.4978, 0.9974, 0.0073], ["Si", 0.6655, 0.3265, 0.9987], ["Si", 0.8296, 0.6576, 0.0009], ["Si", 0.8308, 0.1631, 0.9996], ["C", 0.167, 0.6696, 0.0121], ["C", 0.3319, 0.0013, 0.0129], ["C", 0.1635, 0.1628, 0.0147], ["C", 0.3353, 0.5021, 0.0134], ["C", 0.4995, 0.8302, 0.0124], ["C", 0.5013, 0.3322, 0.0131], ["C", 0.6658, 0.663, 0.0146], ["C", 0.8292, 0.9982, 0.0142], ["C", 0.6653, 0.164, 0.0139], ["C", 0.8349, 0.4924, 0.0123], ["C", 0.9966, 0.8279, 0.0144], ["C", 0.0013, 0.3285, 0.0125], ["Si", 0.1661, 0.6669, 0.0539], ["Si", 0.3325, 0.0006, 0.0551], ["Si", 0.1661, 0.1666, 0.0549], ["Si", 0.3339, 0.5006, 0.0542], ["Si", 0.5, 0.8318, 0.0549], ["Si", 0.5004, 0.3338, 0.0542], ["Si", 0.6663, 0.6657, 0.0548], ["Si", 0.833, 1.0, 0.0548], ["Si", 0.6669, 0.1673, 0.0553], ["Si", 0.8337, 0.4987, 0.0539], ["Si", 0.9993, 0.8317, 0.0549], ["Si", 0.0004, 0.3323, 0.054], ["C", 0.1667, 0.5, 0.0679], ["C", 0.3333, 0.8333, 0.0679], ["C", 0.1667, 1.0, 0.0679], ["C", 0.3333, 0.3333, 0.0679], ["C", 0.5, 0.6667, 0.0679], ["C", 0.5, 0.1667, 0.0679], ["C", 0.6667, 0.5, 0.0679], ["C", 0.8333, 0.8333, 0.0679], ["C", 0.6667, 1.0, 0.0679], ["C", 0.8333, 0.3333, 0.0679], ["C", 0.0, 0.6667, 0.0679], ["C", 0.0, 0.1667, 0.0679], ["Si", 0.1667, 0.5, 0.1088], ["Si", 0.3333, 0.8333, 0.1088], ["Si", 0.1667, 1.0, 0.1088], ["Si", 0.3333, 0.3333, 0.1088], ["Si", 0.5, 0.6667, 0.1088], ["Si", 0.5, 0.1667, 0.1088], ["Si", 0.6667, 0.5, 0.1088], ["Si", 0.8333, 0.8333, 0.1088], ["Si", 0.6667, 1.0, 0.1088], ["Si", 0.8333, 0.3333, 0.1088], ["Si", 0.0, 0.6667, 0.1088], ["Si", 0.0, 0.1667, 0.1088], ["C", 0.1667, 0.6667, 0.1224], ["C", 0.3333, 0.0, 0.1224], ["C", 0.1667, 0.1667, 0.1224], ["C", 0.3333, 0.5, 0.1224], ["C", 0.5, 0.8333, 0.1224], ["C", 0.5, 0.3333, 0.1224], ["C", 0.6667, 0.6667, 0.1224], ["C", 0.8333, 0.0, 0.1224], ["C", 0.6667, 0.1667, 0.1224], ["C", 0.8333, 0.5, 0.1224], ["C", 0.0, 0.8333, 0.1224], ["C", 0.0, 0.3333, 0.1224], ["Si", 0.1667, 0.6667, 0.1632], ["Si", 0.3333, 0.0, 0.1632], ["Si", 0.1667, 0.1667, 0.1632], ["Si", 0.3333, 0.5, 0.1632], ["Si", 0.5, 0.8333, 0.1632], ["Si", 0.5, 0.3333, 0.1632], ["Si", 0.6667, 0.6667, 0.1632], ["Si", 0.8333, 0.0, 0.1632], ["Si", 0.6667, 0.1667, 0.1632], ["Si", 0.8333, 0.5, 0.1632], ["Si", 0.0, 0.8333, 0.1632], ["Si", 0.0, 0.3333, 0.1632], ["C", 1.0, 0.5, 0.1766], ["C", 0.1667, 0.8333, 0.1766], ["C", 0.0, 0.0, 0.1766], ["C", 0.1667, 0.3333, 0.1766], ["C", 0.3333, 0.6667, 0.1766], ["C", 0.3333, 0.1667, 0.1766], ["C", 0.5, 0.5, 0.1766], ["C", 0.6667, 0.8333, 0.1766], ["C", 0.5, 1.0, 0.1766], ["C", 0.6667, 0.3333, 0.1766], ["C", 0.8333, 0.6667, 0.1766], ["C", 0.8333, 0.1667, 0.1766], ["Si", 1.0, 0.5, 0.2175], ["Si", 0.1667, 0.8333, 0.2175], ["Si", 0.0, 0.0, 0.2175], ["Si", 0.1667, 0.3333, 0.2175], ["Si", 0.3333, 0.6667, 0.2175], ["Si", 0.3333, 0.1667, 0.2175], ["Si", 0.5, 0.5, 0.2175], ["Si", 0.6667, 0.8333, 0.2175], ["Si", 0.5, 1.0, 0.2175], ["Si", 0.6667, 0.3333, 0.2175], ["Si", 0.8333, 0.6667, 0.2175], ["Si", 0.8333, 0.1667, 0.2175], ["C", 0.1667, 0.6667, 0.2312], ["C", 0.3333, 0.0, 0.2312], ["C", 0.1667, 0.1667, 0.2312], ["C", 0.3333, 0.5, 0.2312], ["C", 0.5, 0.8333, 0.2312], ["C", 0.5, 0.3333, 0.2312], ["C", 0.6667, 0.6667, 0.2312], ["C", 0.8333, 0.0, 0.2312], ["C", 0.6667, 0.1667, 0.2312], ["C", 0.8333, 0.5, 0.2312], ["C", 0.0, 0.8333, 0.2312], ["C", 0.0, 0.3333, 0.2312], ["H", 0.1667, 0.6667, 0.2543], ["H", 0.3333, 0.0, 0.2543], ["H", 0.1667, 0.1667, 0.2543], ["H", 0.3333, 0.5, 0.2543], ["H", 0.5, 0.8333, 0.2543], ["H", 0.5, 0.3333, 0.2543], ["H", 0.6667, 0.6667, 0.2543], ["H", 0.8333, 0.0, 0.2543], ["H", 0.6667, 0.1667, 0.2543], ["H", 0.8333, 0.5, 0.2543], ["H", 0.0, 0.8333, 0.2543], ["H", 0.0, 0.3333, 0.2543], ["N", 0.8938, 0.4664, 0.7515], ["Si", 0.2434, 0.9717, 0.8107], ["O", 0.1733, 0.4655, 0.9138], ["N", 0.6965, 0.8753, 0.6292], ["N", 0.9436, 0.3544, 0.8755], ["N", 0.3984, 0.314, 0.7712], ["N", 0.8937, 0.5914, 0.879], ["B", 0.4675, 0.5792, 0.7369], ["N", 0.1651, 0.6182, 0.7593], ["Si", 0.9163, 0.9628, 0.7451], ["N", 0.8991, 0.4578, 0.8233], ["O", 0.1334, 0.0808, 0.9173], ["N", 0.7495, 0.0187, 0.6706], ["N", 0.6171, 0.299, 0.6269], ["N", 0.1646, 0.2572, 0.8716], ["Si", 0.3258, 0.7685, 0.8553], ["O", 0.7657, 0.1738, 0.72], ["N", 0.4079, 0.2111, 0.7084], ["N", 0.1344, 0.8833, 0.8881], ["N", 0.375, 0.161, 0.8814], ["Si", 0.7242, 0.5798, 0.8802], ["N", 0.9475, 0.983, 0.8671], ["N", 0.5526, 0.9684, 0.9369], ["B", 0.5274, 0.2693, 0.6871], ["N", 0.1358, 0.3343, 0.6315], ["O", 0.0347, 0.7168, 0.6935], ["Si", 0.1473, 0.0356, 0.951], ["N", 0.4192, 0.7059, 0.8407], ["O", 0.0448, 0.4931, 0.9644], ["N", 0.5968, 0.6771, 0.6826], ["O", 0.0532, 0.3754, 0.7379], ["N", 0.4175, 0.5722, 0.7659], ["N", 0.9581, 0.1491, 0.8197], ["Si", 0.965, 0.5024, 0.8562], ["N", 0.1704, 0.0613, 0.8246], ["Si", 0.0087, 0.9344, 0.896], ["N", 0.9567, 0.0886, 0.7201], ["Si", 0.1735, 0.199, 0.6418], ["B", 0.1509, 0.7889, 0.941], ["N", 0.3433, 0.3556, 0.9205], ["B", 0.5681, 0.5329, 0.6924], ["O", 0.5282, 0.5162, 0.625], ["O", 0.3555, 0.7265, 0.6282], ["Si", 0.8283, 0.8135, 0.9492], ["Si", 0.7186, 0.8374, 0.6651], ["B", 0.7568, 0.3835, 0.7506], ["O", 0.4958, 0.8266, 0.6777], ["Si", 0.9712, 0.8528, 0.6407], ["Si", 0.475, 0.3326, 0.7372], ["O", 0.297, 0.9126, 0.8407], ["Si", 0.1766, 0.5645, 0.9402], ["N", 0.807, 0.6446, 0.964], ["Si", 0.5081, 0.2515, 0.7844], ["N", 0.6446, 0.5172, 0.9143], ["Si", 0.0408, 0.4063, 0.6519], ["N", 0.596, 0.186, 0.6755], ["B", 0.0749, 0.2711, 0.8077], ["N", 0.0422, 0.0271, 0.6267], ["Si", 0.3106, 0.9903, 0.8745], ["N", 0.526, 0.4994, 0.7226], ["Si", 0.0706, 0.1099, 0.8431], ["Si", 0.6803, 0.1618, 0.943], ["O", 0.6858, 0.9511, 0.8834], ["N", 0.4156, 0.0752, 0.7939], ["N", 0.339, 0.6777, 0.9608], ["O", 0.1927, 0.8464, 0.7427], ["N", 0.6084, 0.3013, 0.7519], ["B", 0.2112, 0.7791, 0.7679], ["O", 0.8178, 0.1521, 0.6248], ["Si", 0.514, 0.3722, 0.6396], ["B", 0.7555, 0.0238, 0.6395], ["O", 0.8273, 0.7135, 0.6262], ["N", 0.4309, 0.6755, 0.7217], ["O", 0.6299, 0.4466, 0.8574], ["Si", 0.0687, 0.7034, 0.8888], ["Si", 0.3755, 0.4418, 0.7911], ["O", 0.8028, 0.1629, 0.9649], ["Si", 0.7638, 0.8819, 0.8633], ["N", 0.1753, 0.191, 0.6784], ["N", 0.4979, 0.4692, 0.9618], ["Si", 0.0211, 0.0343, 0.6906], ["N", 0.3404, 0.2302, 0.6297], ["B", 0.4961, 0.7215, 0.6946], ["O", 0.4965, 0.6762, 0.919], ["B", 0.7664, 0.4021, 0.8153], ["Si", 0.562, 0.6875, 0.836], ["Si", 0.4918, 0.5219, 0.924], ["O", 0.8536, 0.9626, 0.7752], ["N", 0.7167, 0.8668, 0.8273], ["N", 0.0941, 0.7924, 0.634], ["Si", 0.0804, 0.8349, 0.7198], ["N", 0.6698, 0.814, 0.9633], ["Si", 0.42, 0.8615, 0.6513], ["B", 0.0378, 0.4928, 0.7499], ["N", 0.6238, 0.3608, 0.8104], ["B", 0.8485, 0.2466, 0.8964], ["N", 0.1714, 0.8834, 0.9617], ["O", 0.2927, 0.859, 0.6707], ["N", 0.9329, 0.2999, 0.6804], ["B", 0.5819, 0.4438, 0.8301], ["N", 0.6983, 0.1865, 0.9062], ["O", 0.9594, 0.451, 0.627], ["N", 0.1485, 0.9996, 0.7052], ["Si", 0.132, 0.7224, 0.6653], ["N", 0.384, 0.8324, 0.7704], ["N", 0.4088, 0.9053, 0.8837], ["Si", 0.5164, 0.7925, 0.9449], ["O", 0.9384, 0.2061, 0.911], ["N", 0.5128, 0.0217, 0.6315], ["N", 0.6682, 0.3168, 0.9604], ["B", 0.3281, 0.3244, 0.9525], ["B", 0.5755, 0.1672, 0.6434], ["N", 0.5648, 0.4138, 0.6751], ["O", 0.2113, 0.3447, 0.9655], ["O", 0.1368, 0.5713, 0.6659], ["Si", 0.6742, 0.4789, 0.9483], ["Si", 0.9441, 0.2517, 0.7163], ["N", 0.2045, 0.3723, 0.8029], ["Si", 0.7894, 0.0115, 0.8044], ["N", 0.6753, 0.0626, 0.7928], ["N", 0.129, 0.682, 0.9234], ["N", 0.3055, 0.1769, 0.9633], ["Si", 0.5785, 0.9975, 0.8986], ["N", 0.8989, 0.8782, 0.6725], ["O", 0.1588, 0.8198, 0.7929], ["N", 0.8722, 0.8181, 0.9154], ["N", 0.978, 0.9719, 0.9657], ["Si", 0.3445, 0.6752, 0.7543], ["Si", 0.5054, 0.9846, 0.7854], ["Si", 0.077, 0.3293, 0.8912], ["O", 0.9341, 0.8275, 0.7368], ["N", 0.1452, 0.6438, 0.864], ["Si", 0.2803, 0.2303, 0.8936], ["B", 0.2597, 0.1384, 0.6969], ["N", 0.5101, 0.5187, 0.8191], ["Si", 0.7433, 0.1658, 0.6846], ["N", 0.6711, 0.6971, 0.8672]]}, "structure_after_r2scan": {"lattice_angstrom": [[9.228, 5.328, 0.0], [-9.228, 5.328, 0.0], [0.0, 0.0, 46.296]], "sites_fractional": [["Si", 0.9906, 0.4917, 0.5929], ["Si", 0.1542, 0.8248, 0.5962], ["Si", 0.0088, 0.0089, 0.5901], ["Si", 0.1612, 0.3396, 0.5933], ["Si", 0.3381, 0.6786, 0.5929], ["Si", 0.3344, 0.1776, 0.5925], ["Si", 0.5036, 0.5055, 0.59], ["Si", 0.6732, 0.8387, 0.5921], ["Si", 0.5013, 0.0037, 0.5929], ["Si", 0.6591, 0.3272, 0.5906], ["Si", 0.8302, 0.673, 0.5913], ["Si", 0.8316, 0.1647, 0.5895], ["C", 0.1625, 0.6643, 0.5808], ["C", 0.3283, 1.0, 0.5821], ["C", 0.1701, 0.1777, 0.5776], ["C", 0.3331, 0.5065, 0.5805], ["C", 0.5042, 0.8394, 0.5785], ["C", 0.4994, 0.3369, 0.5765], ["C", 0.6662, 0.6715, 0.5773], ["C", 0.8374, 0.0022, 0.5771], ["C", 0.6655, 0.1661, 0.5773], ["C", 0.8291, 0.5014, 0.58], ["C", 0.0005, 0.8353, 0.578], ["C", 0.9968, 0.3334, 0.5775], ["Si", 0.1656, 0.6665, 0.5387], ["Si", 0.3315, 0.9993, 0.539], ["Si", 0.1675, 0.1693, 0.5374], ["Si", 0.3328, 0.5009, 0.5383], ["Si", 0.5011, 0.8347, 0.5378], ["Si", 0.4995, 0.3335, 0.5368], ["Si", 0.6668, 0.668, 0.5371], ["Si", 0.834, 1.0, 0.5371], ["Si", 0.666, 0.166, 0.5371], ["Si", 0.8326, 0.5003, 0.5382], ["Si", 0.0008, 0.8336, 0.5376], ["Si", 0.9999, 0.3331, 0.5373], ["C", 0.1667, 0.5, 0.5241], ["C", 0.3333, 0.8333, 0.5241], ["C", 0.1667, 1.0, 0.5241], ["C", 0.3333, 0.3333, 0.5241], ["C", 0.5, 0.6667, 0.5241], ["C", 0.5, 0.1667, 0.5241], ["C", 0.6667, 0.5, 0.5241], ["C", 0.8333, 0.8333, 0.5241], ["C", 0.6667, 1.0, 0.5241], ["C", 0.8333, 0.3333, 0.5241], ["C", 0.0, 0.6667, 0.5241], ["C", 0.0, 0.1667, 0.5241], ["Si", 0.1667, 0.5, 0.4832], ["Si", 0.3333, 0.8333, 0.4832], ["Si", 0.1667, 1.0, 0.4832], ["Si", 0.3333, 0.3333, 0.4832], ["Si", 0.5, 0.6667, 0.4832], ["Si", 0.5, 0.1667, 0.4832], ["Si", 0.6667, 0.5, 0.4832], ["Si", 0.8333, 0.8333, 0.4832], ["Si", 0.6667, 1.0, 0.4832], ["Si", 0.8333, 0.3333, 0.4832], ["Si", 0.0, 0.6667, 0.4832], ["Si", 0.0, 0.1667, 0.4832], ["C", 0.1667, 0.6667, 0.4695], ["C", 0.3333, 0.0, 0.4695], ["C", 0.1667, 0.1667, 0.4695], ["C", 0.3333, 0.5, 0.4695], ["C", 0.5, 0.8333, 0.4695], ["C", 0.5, 0.3333, 0.4695], ["C", 0.6667, 0.6667, 0.4695], ["C", 0.8333, 0.0, 0.4695], ["C", 0.6667, 0.1667, 0.4695], ["C", 0.8333, 0.5, 0.4695], ["C", 0.0, 0.8333, 0.4695], ["C", 0.0, 0.3333, 0.4695], ["Si", 0.1667, 0.6667, 0.4288], ["Si", 0.3333, 0.0, 0.4288], ["Si", 0.1667, 0.1667, 0.4288], ["Si", 0.3333, 0.5, 0.4288], ["Si", 0.5, 0.8333, 0.4288], ["Si", 0.5, 0.3333, 0.4288], ["Si", 0.6667, 0.6667, 0.4288], ["Si", 0.8333, 0.0, 0.4288], ["Si", 0.6667, 0.1667, 0.4288], ["Si", 0.8333, 0.5, 0.4288], ["Si", 0.0, 0.8333, 0.4288], ["Si", 0.0, 0.3333, 0.4288], ["C", 1.0, 0.5, 0.4153], ["C", 0.1667, 0.8333, 0.4153], ["C", 0.0, 0.0, 0.4153], ["C", 0.1667, 0.3333, 0.4153], ["C", 0.3333, 0.6667, 0.4153], ["C", 0.3333, 0.1667, 0.4153], ["C", 0.5, 0.5, 0.4153], ["C", 0.6667, 0.8333, 0.4153], ["C", 0.5, 1.0, 0.4153], ["C", 0.6667, 0.3333, 0.4153], ["C", 0.8333, 0.6667, 0.4153], ["C", 0.8333, 0.1667, 0.4153], ["Si", 1.0, 0.5, 0.3744], ["Si", 0.1667, 0.8333, 0.3744], ["Si", 0.0, 0.0, 0.3744], ["Si", 0.1667, 0.3333, 0.3744], ["Si", 0.3333, 0.6667, 0.3744], ["Si", 0.3333, 0.1667, 0.3744], ["Si", 0.5, 0.5, 0.3744], ["Si", 0.6667, 0.8333, 0.3744], ["Si", 0.5, 1.0, 0.3744], ["Si", 0.6667, 0.3333, 0.3744], ["Si", 0.8333, 0.6667, 0.3744], ["Si", 0.8333, 0.1667, 0.3744], ["C", 0.1667, 0.6667, 0.3608], ["C", 0.3333, 0.0, 0.3608], ["C", 0.1667, 0.1667, 0.3608], ["C", 0.3333, 0.5, 0.3608], ["C", 0.5, 0.8333, 0.3608], ["C", 0.5, 0.3333, 0.3608], ["C", 0.6667, 0.6667, 0.3608], ["C", 0.8333, 0.0, 0.3608], ["C", 0.6667, 0.1667, 0.3608], ["C", 0.8333, 0.5, 0.3608], ["C", 0.0, 0.8333, 0.3608], ["C", 0.0, 0.3333, 0.3608], ["H", 0.1667, 0.6667, 0.3377], ["H", 0.3333, 0.0, 0.3377], ["H", 0.1667, 0.1667, 0.3377], ["H", 0.3333, 0.5, 0.3377], ["H", 0.5, 0.8333, 0.3377], ["H", 0.5, 0.3333, 0.3377], ["H", 0.6667, 0.6667, 0.3377], ["H", 0.8333, 0.0, 0.3377], ["H", 0.6667, 0.1667, 0.3377], ["H", 0.8333, 0.5, 0.3377], ["H", 0.0, 0.8333, 0.3377], ["H", 0.0, 0.3333, 0.3377], ["Si", 0.0072, 0.4935, 0.9988], ["Si", 0.164, 0.8339, 0.9961], ["Si", 0.9938, 0.9934, 0.0021], ["Si", 0.173, 0.3303, 0.9999], ["Si", 0.3319, 0.6629, 0.9985], ["Si", 0.3319, 0.1687, 0.9999], ["Si", 0.5021, 0.4979, 0.9994], ["Si", 0.6696, 0.8271, 0.0006], ["Si", 0.4986, 0.9957, 0.0058], ["Si", 0.6666, 0.3246, 0.9987], ["Si", 0.8312, 0.6563, 0.0008], ["Si", 0.8319, 0.1615, 0.9998], ["C", 0.1673, 0.668, 0.0117], ["C", 0.3312, 0.9979, 0.0119], ["C", 0.1643, 0.1617, 0.0148], ["C", 0.3359, 0.5003, 0.0136], ["C", 0.5, 0.8287, 0.0127], ["C", 0.5021, 0.3308, 0.0132], ["C", 0.6669, 0.6616, 0.0148], ["C", 0.8299, 0.9968, 0.0144], ["C", 0.6659, 0.1622, 0.0141], ["C", 0.836, 0.491, 0.0125], ["C", 0.9993, 0.8269, 0.0137], ["C", 0.0017, 0.3266, 0.0129], ["Si", 0.166, 0.6672, 0.0534], ["Si", 0.3321, 0.9995, 0.0544], ["Si", 0.166, 0.1664, 0.0547], ["Si", 0.3339, 0.5002, 0.0541], ["Si", 0.5, 0.832, 0.0547], ["Si", 0.5005, 0.3334, 0.054], ["Si", 0.6664, 0.6655, 0.0547], ["Si", 0.8331, 0.9998, 0.0547], ["Si", 0.6666, 0.1666, 0.0551], ["Si", 0.834, 0.4985, 0.0538], ["Si", 0.0002, 0.8313, 0.0542], ["Si", 0.0006, 0.3317, 0.0539], ["C", 0.1667, 0.5, 0.0679], ["C", 0.3333, 0.8333, 0.0679], ["C", 0.1667, 1.0, 0.0679], ["C", 0.3333, 0.3333, 0.0679], ["C", 0.5, 0.6667, 0.0679], ["C", 0.5, 0.1667, 0.0679], ["C", 0.6667, 0.5, 0.0679], ["C", 0.8333, 0.8333, 0.0679], ["C", 0.6667, 1.0, 0.0679], ["C", 0.8333, 0.3333, 0.0679], ["C", 0.0, 0.6667, 0.0679], ["C", 0.0, 0.1667, 0.0679], ["Si", 0.1667, 0.5, 0.1088], ["Si", 0.3333, 0.8333, 0.1088], ["Si", 0.1667, 1.0, 0.1088], ["Si", 0.3333, 0.3333, 0.1088], ["Si", 0.5, 0.6667, 0.1088], ["Si", 0.5, 0.1667, 0.1088], ["Si", 0.6667, 0.5, 0.1088], ["Si", 0.8333, 0.8333, 0.1088], ["Si", 0.6667, 1.0, 0.1088], ["Si", 0.8333, 0.3333, 0.1088], ["Si", 0.0, 0.6667, 0.1088], ["Si", 0.0, 0.1667, 0.1088], ["C", 0.1667, 0.6667, 0.1224], ["C", 0.3333, 0.0, 0.1224], ["C", 0.1667, 0.1667, 0.1224], ["C", 0.3333, 0.5, 0.1224], ["C", 0.5, 0.8333, 0.1224], ["C", 0.5, 0.3333, 0.1224], ["C", 0.6667, 0.6667, 0.1224], ["C", 0.8333, 0.0, 0.1224], ["C", 0.6667, 0.1667, 0.1224], ["C", 0.8333, 0.5, 0.1224], ["C", 0.0, 0.8333, 0.1224], ["C", 0.0, 0.3333, 0.1224], ["Si", 0.1667, 0.6667, 0.1632], ["Si", 0.3333, 0.0, 0.1632], ["Si", 0.1667, 0.1667, 0.1632], ["Si", 0.3333, 0.5, 0.1632], ["Si", 0.5, 0.8333, 0.1632], ["Si", 0.5, 0.3333, 0.1632], ["Si", 0.6667, 0.6667, 0.1632], ["Si", 0.8333, 0.0, 0.1632], ["Si", 0.6667, 0.1667, 0.1632], ["Si", 0.8333, 0.5, 0.1632], ["Si", 0.0, 0.8333, 0.1632], ["Si", 0.0, 0.3333, 0.1632], ["C", 1.0, 0.5, 0.1766], ["C", 0.1667, 0.8333, 0.1766], ["C", 0.0, 0.0, 0.1766], ["C", 0.1667, 0.3333, 0.1766], ["C", 0.3333, 0.6667, 0.1766], ["C", 0.3333, 0.1667, 0.1766], ["C", 0.5, 0.5, 0.1766], ["C", 0.6667, 0.8333, 0.1766], ["C", 0.5, 1.0, 0.1766], ["C", 0.6667, 0.3333, 0.1766], ["C", 0.8333, 0.6667, 0.1766], ["C", 0.8333, 0.1667, 0.1766], ["Si", 1.0, 0.5, 0.2175], ["Si", 0.1667, 0.8333, 0.2175], ["Si", 0.0, 0.0, 0.2175], ["Si", 0.1667, 0.3333, 0.2175], ["Si", 0.3333, 0.6667, 0.2175], ["Si", 0.3333, 0.1667, 0.2175], ["Si", 0.5, 0.5, 0.2175], ["Si", 0.6667, 0.8333, 0.2175], ["Si", 0.5, 1.0, 0.2175], ["Si", 0.6667, 0.3333, 0.2175], ["Si", 0.8333, 0.6667, 0.2175], ["Si", 0.8333, 0.1667, 0.2175], ["C", 0.1667, 0.6667, 0.2312], ["C", 0.3333, 0.0, 0.2312], ["C", 0.1667, 0.1667, 0.2312], ["C", 0.3333, 0.5, 0.2312], ["C", 0.5, 0.8333, 0.2312], ["C", 0.5, 0.3333, 0.2312], ["C", 0.6667, 0.6667, 0.2312], ["C", 0.8333, 0.0, 0.2312], ["C", 0.6667, 0.1667, 0.2312], ["C", 0.8333, 0.5, 0.2312], ["C", 0.0, 0.8333, 0.2312], ["C", 0.0, 0.3333, 0.2312], ["H", 0.1667, 0.6667, 0.2543], ["H", 0.3333, 0.0, 0.2543], ["H", 0.1667, 0.1667, 0.2543], ["H", 0.3333, 0.5, 0.2543], ["H", 0.5, 0.8333, 0.2543], ["H", 0.5, 0.3333, 0.2543], ["H", 0.6667, 0.6667, 0.2543], ["H", 0.8333, 0.0, 0.2543], ["H", 0.6667, 0.1667, 0.2543], ["H", 0.8333, 0.5, 0.2543], ["H", 0.0, 0.8333, 0.2543], ["H", 0.0, 0.3333, 0.2543], ["N", 0.8991, 0.4566, 0.752], ["Si", 0.2496, 0.9614, 0.8123], ["O", 0.1732, 0.4581, 0.9149], ["N", 0.7004, 0.8685, 0.6289], ["N", 0.9478, 0.3462, 0.8758], ["N", 0.4036, 0.3017, 0.772], ["N", 0.8962, 0.5833, 0.8786], ["B", 0.4746, 0.5675, 0.7373], ["N", 0.1718, 0.6076, 0.7598], ["Si", 0.9187, 0.9531, 0.7458], ["N", 0.904, 0.4487, 0.8228], ["O", 0.1327, 0.0766, 0.9177], ["N", 0.7511, 0.0093, 0.6703], ["N", 0.6146, 0.2888, 0.6265], ["N", 0.1674, 0.2493, 0.8717], ["Si", 0.329, 0.7585, 0.8559], ["O", 0.7713, 0.1649, 0.7201], ["N", 0.4148, 0.2013, 0.7087], ["N", 0.1419, 0.8668, 0.8984], ["N", 0.3723, 0.1475, 0.8834], ["Si", 0.7246, 0.5676, 0.8804], ["N", 0.9575, 0.9642, 0.8669], ["N", 0.5558, 0.9635, 0.9377], ["B", 0.5343, 0.2612, 0.6875], ["N", 0.1365, 0.3267, 0.6315], ["O", 0.0419, 0.7108, 0.6942], ["Si", 0.1493, 0.0309, 0.9514], ["N", 0.4247, 0.7038, 0.8393], ["O", 0.0437, 0.4846, 0.9648], ["N", 0.6034, 0.6659, 0.6827], ["O", 0.0603, 0.3673, 0.7378], ["N", 0.4239, 0.5611, 0.7662], ["N", 0.9645, 0.1385, 0.8205], ["Si", 0.9669, 0.4913, 0.8559], ["N", 0.1803, 0.0569, 0.8248], ["Si", 0.0089, 0.9255, 0.8981], ["N", 0.9612, 0.0794, 0.7205], ["Si", 0.1756, 0.1919, 0.6423], ["B", 0.1586, 0.8119, 0.9307], ["N", 0.3451, 0.3506, 0.9205], ["B", 0.5734, 0.5213, 0.6929], ["O", 0.5335, 0.5098, 0.6248], ["O", 0.3562, 0.721, 0.6275], ["Si", 0.8282, 0.8112, 0.9499], ["Si", 0.7211, 0.8281, 0.6652], ["B", 0.7625, 0.3693, 0.7516], ["O", 0.4982, 0.8084, 0.6764], ["Si", 0.9754, 0.8466, 0.6411], ["Si", 0.4816, 0.3207, 0.7381], ["O", 0.2909, 0.9006, 0.8441], ["Si", 0.1768, 0.5607, 0.9411], ["N", 0.8073, 0.6414, 0.9641], ["Si", 0.5127, 0.2386, 0.7855], ["N", 0.6456, 0.5102, 0.9146], ["Si", 0.0435, 0.3995, 0.6521], ["N", 0.6036, 0.1797, 0.6751], ["B", 0.0799, 0.2616, 0.8082], ["N", 0.0478, 0.0206, 0.6264], ["Si", 0.3184, 0.9791, 0.8778], ["N", 0.5342, 0.4884, 0.7232], ["Si", 0.0775, 0.1005, 0.8435], ["Si", 0.6825, 0.1576, 0.9433], ["O", 0.6955, 0.9443, 0.8841], ["N", 0.422, 0.062, 0.7957], ["N", 0.3412, 0.6729, 0.9612], ["O", 0.1937, 0.8362, 0.7447], ["N", 0.6134, 0.2866, 0.7529], ["B", 0.218, 0.768, 0.7691], ["O", 0.8182, 0.1454, 0.6249], ["Si", 0.5153, 0.3647, 0.6399], ["B", 0.7579, 0.0161, 0.6395], ["O", 0.832, 0.7095, 0.6259], ["N", 0.4358, 0.6622, 0.7217], ["O", 0.6302, 0.4337, 0.8582], ["Si", 0.0691, 0.6806, 0.8905], ["Si", 0.379, 0.4303, 0.7916], ["O", 0.8057, 0.1606, 0.9651], ["Si", 0.7705, 0.8704, 0.864], ["N", 0.1805, 0.1799, 0.6785], ["N", 0.5003, 0.4664, 0.9618], ["Si", 0.027, 0.0246, 0.6915], ["N", 0.3417, 0.227, 0.6291], ["B", 0.5003, 0.7076, 0.6945], ["O", 0.4989, 0.6719, 0.9192], ["B", 0.769, 0.3906, 0.8163], ["Si", 0.5655, 0.6785, 0.8364], ["Si", 0.4932, 0.517, 0.9239], ["O", 0.8571, 0.9512, 0.776], ["N", 0.7221, 0.8571, 0.8281], ["N", 0.0977, 0.7858, 0.6341], ["Si", 0.0855, 0.8263, 0.7212], ["N", 0.6701, 0.8103, 0.9638], ["Si", 0.4247, 0.8533, 0.6512], ["B", 0.0433, 0.4826, 0.7507], ["N", 0.6271, 0.3511, 0.8113], ["B", 0.8541, 0.2388, 0.8966], ["N", 0.1731, 0.8808, 0.9579], ["O", 0.2987, 0.8523, 0.6707], ["N", 0.9375, 0.2905, 0.6804], ["B", 0.5845, 0.4336, 0.8308], ["N", 0.7037, 0.1786, 0.9064], ["O", 0.9624, 0.4451, 0.6271], ["N", 0.1547, 0.9899, 0.7059], ["Si", 0.1368, 0.7167, 0.6658], ["N", 0.3927, 0.8231, 0.77], ["N", 0.4175, 0.8947, 0.8847], ["Si", 0.5164, 0.7862, 0.9454], ["O", 0.9429, 0.1966, 0.9112], ["N", 0.5162, 0.0138, 0.6313], ["N", 0.6695, 0.3129, 0.9605], ["B", 0.3271, 0.3209, 0.9525], ["B", 0.5807, 0.1599, 0.6433], ["N", 0.5667, 0.403, 0.675], ["O", 0.2132, 0.3442, 0.9655], ["O", 0.1411, 0.5652, 0.6656], ["Si", 0.6746, 0.4751, 0.9487], ["Si", 0.95, 0.2432, 0.7166], ["N", 0.2078, 0.3656, 0.8028], ["Si", 0.7957, 0.0023, 0.8053], ["N", 0.6829, 0.0542, 0.793], ["N", 0.1338, 0.6742, 0.9241], ["N", 0.3057, 0.1757, 0.9634], ["Si", 0.5878, 0.9897, 0.8993], ["N", 0.9033, 0.8723, 0.6725], ["O", 0.1704, 0.8075, 0.7952], ["N", 0.8651, 0.8135, 0.9159], ["N", 0.9788, 0.9712, 0.9656], ["Si", 0.3502, 0.6634, 0.7546], ["Si", 0.5118, 0.9723, 0.7863], ["Si", 0.0813, 0.3225, 0.892], ["O", 0.9367, 0.8187, 0.7367], ["N", 0.1469, 0.6342, 0.8638], ["Si", 0.28, 0.2222, 0.8942], ["B", 0.2659, 0.1286, 0.6977], ["N", 0.512, 0.508, 0.8199], ["Si", 0.7478, 0.156, 0.6851], ["N", 0.6733, 0.6856, 0.8674]]}, "definitions": "The barrier for holes is the channel's valence edge less the insulator's, and that for electrons is the insulator's conduction edge less the channel's. By our own rule, the glass's valence edge passes over one filled level for every 20 anions, which in oxides usually puts it 0.2 to 0.7 eV under the highest, and with nitrogen can put it further. Its conduction edge passes over up to as many empty levels that are spread over fewer than ten atoms.", "run_times": ["r²SCAN and HSE06 on the channel's crystal (8 atoms): 8 s on 16 vCPUs (Intel Xeon).", "melt, quench and vibrations of the glass with PET-MAD, 6 runs (135 atoms): 1,531 to 3,110 s each on 4 vCPUs (AMD EPYC, Intel Xeon).", "r²SCAN relaxation of the glass in the DFT code, with no result, 2 runs: 407 to 924 s each on 16 vCPUs (Intel Xeon).", "r²SCAN relaxation of the glass in the DFT code, 4 runs (135 atoms): 185 to 404 s each on 16 vCPUs (Intel Xeon).", "levels of the glass in the DFT code, once with HSE06 and twice with dielectric-dependent PBE0, 4 runs (135 atoms): 255 to 392 s each on 16 vCPUs (Intel Xeon).", "melt and quench of the insulator on the channel with PET-MAD, 10 runs (305 atoms): 1,459 to 2,209 s each on 16 vCPUs (AMD EPYC).", "r²SCAN relaxation of the stack in the DFT code, 10 runs (401 atoms): 203 to 559 s each on 16 vCPUs (Intel Xeon)."]}